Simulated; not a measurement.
{"formula": "MgWO4", "space_group": "P2/c", "property": "relaxed structure and ground state", "method": {"name": "r²SCAN+rVV10", "program": "dft", "spin_orbit_shift_from": {"band gap": "r²SCAN+rVV10+SOC", "formation energy": "r²SCAN+rVV10+SOC"}, "in_general": "The crystal is relaxed with density functional theory in a plane-wave PAW code, using r²SCAN+rVV10, with spin. That is r²SCAN, a meta-GGA functional, with the nonlocal rVV10 term for dispersion forces. DFT starts from a learned potential's guess (PET-MAD or PET-OMat) where that lies near the starting structure, and from the starting structure too where the guess goes far. A few collinear magnetic orders are tried wherever a moment survives, and the relaxation keeps the starting symmetry unless such an order lowers it. All this is at 0 K, for perfectly ordered crystals, without zero-point energy, spin–orbit coupling or a Hubbard U."}, "structure": {"cell": {"a": 4.668, "b": 5.666, "c": 4.91, "beta": 90.44}, "sites": [["Mg", "2e", 0, 0.1709, 0.25], ["W", "2f", 0.5, 0.6831, 0.25], ["O", "4g", 0.2427, 0.1216, 0.5988], ["O", "4g", 0.2829, 0.3929, 0.0638]], "relaxed_in": "r²SCAN+rVV10", "starting_structure": "a measured one from the Crystallography Open Database", "before_relaxation": {"space_group": "P2/c", "cell": {"a": 4.695, "b": 5.683, "c": 4.937, "beta": 90.93}, "sites": [["Mg", "2e", 0, 0.175, 0.25], ["W", "2f", 0.5, 0.6818, 0.25], ["O", "4g", 0.245, 0.123, 0.599], ["O", "4g", 0.28, 0.394, 0.065]]}}, "values": {"volume_Å3_per_atom": 10.82, "density_g_per_cm3": 6.96, "formation_energy_eV_per_atom": -2.696, "cohesive_energy_eV_per_atom": 6.3, "band_gap_eV": 3.8, "least_direct_gap_eV": 3.88, "formation_energy_with_spin_orbit_eV_per_atom": -2.687, "band_gap_with_spin_orbit_eV": 3.78, "magnetic_order": "none"}, "measured": ["Measured at an unlisted temperature: a = 4.695 Å, b = 5.683 Å, c = 4.937 Å and β = 90.93° (Zeitschrift für Kristallographie 207, 193, 1993; COD 9013903). The relaxed volume is 1.4% smaller. In the measured cell, the relaxed fractional coordinates put every atom within 0.03 Å of its measured place."], "notes_on_the_results": {"notes": ["Relaxed MgWO₄: space group P2/c, 12 atoms in the primitive cell, 10.82 Å³ per atom, 6.96 g/cm³", "Neighbours: Mg has 6 O (2 at 2.04, 2 at 2.06 and 2 at 2.14 Å) [MgO₆ octahedron, angles 79 to 104°]. W has 6 O (2 at 1.79, 2 at 1.90 and 2 at 2.13 Å) [WO₆ octahedron, uneven bonds, angles 74 to 104°]. O1 has 1 W at 1.79 Å and 2 Mg at 2.06 and 2.14 Å. O2 has 2 W at 1.90 and 2.13 Å and 1 Mg at 2.04 Å. The shortest Mg–Mg distance is 3.13 Å, W–W 3.21 Å and Mg–W 3.47 Å.", "Formation energy: −2.696 eV per atom, from hcp Mg (space group P6_3/mmc), bcc W (space group Im-3m) and O₂ molecules.", "Cohesive energy: 6.30 eV per atom, from free atoms. The elements' own are Mg 1.82, W 8.40, O 2.85. The calculated values leave out spin–orbit coupling.", "Magnetism: no moments survive from a start with parallel spins.", "Band gap (r²SCAN+rVV10): 3.80 eV, indirect, from the zone-boundary point k = (0.5, 0, 0) to the zone-boundary point k = (0, 0.5, 0). The least direct gap is 3.88 eV, at the zone-boundary point k = (0, 0.5, 0). Here k is in the reciprocal axes of the conventional cell.", "Band gap in r²SCAN+rVV10, with spin–orbit coupling: 3.78 eV, against 3.80 eV without it. With it the least direct gap is 3.87 eV.", "In r²SCAN+rVV10 the coupling raises the formation energy by 0.009 eV per atom, to −2.687."]}, "run_times": {"this_calculation": ["r²SCAN+rVV10 single point, 2 runs (12 atoms): 6 s (48 k-points) and 21 s (72 k-points, spin-polarised) on 4 vCPUs (Intel Xeon).", "r²SCAN+rVV10 single point (12 atoms, 300 k-points): 7 s on 16 vCPUs (Intel Xeon).", "r²SCAN+rVV10 relaxation (12 atoms, 72 k-points, 5 steps): 32 s on 16 vCPUs (Intel Xeon).", "r²SCAN+rVV10 single point with band energies (12 atoms, 72 k-points, bands at 163 k-points): 7 s on 16 vCPUs (Intel Xeon).", "r²SCAN+rVV10 single point with band energies, 2 runs (12 atoms, 72 k-points): 8 s (bands at 30 k-points) and 28 s (bands at 10 k-points) on 4 vCPUs (Intel Xeon).", "r²SCAN+rVV10+SOC single point with band energies (12 atoms, 48 k-points, bands at 14 k-points): 21 s on 16 vCPUs (Intel Xeon).", "Together these used 22 vCPU-minutes."]}}